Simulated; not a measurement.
{"formula": "Ca3Pb", "space_group": "Pm-3m", "property": "electron–phonon coupling and superconductivity", "method": {"name": "An attempt at harmonic phonons and their coupling to the electrons by linear response in r²SCAN, without spin–orbit coupling", "program": "dft", "known_error": "In our tests on 39 superconductors it gave 0.3 to 5.5 times the measured transition temperature, and typically 1.3 times, on 20 its λ was typically 1.5 times the value inferred from experiment, and a few metals that hardly superconduct, or don't, got transitions of up to 12 K."}, "caution": "The crystal's structure or ground state is in some doubt; see the notes after the results.", "values": {"electron_phonon_coupling_lambda": null, "superconducting_temperature_K": null}, "structure": {"cell": {"a": 5.04}, "sites": [["Ca", "3c", 0, 0.5, 0.5], ["Pb", "1a", 0, 0, 0]], "relaxed_in": "r²SCAN", "starting_structure": "a calculated one from the Materials Project"}, "ground_state": {"method": "r²SCAN", "program": "dft", "energy_above_hull_meV_per_atom": 53, "magnetic_order": "none"}, "notes_on_the_results": {"notes": ["No value is given. On its mesh of k-points, and without spin–orbit coupling, r²SCAN gives it a gap of about 0.2 eV, so the linear response wasn't started. The crystal may be a semiconductor, or a semimetal whose small pockets that mesh misses.", "The remaining notes are on the crystal's structure and ground state.", "Only estimates put some other structures of this formula higher, so one may still be lower. They rest partly on a stored DFT result in the DFT code's r²SCAN+rVV10, shifted by a fit to the scale of the DFT code's r²SCAN, and partly on a structure that a learned potential relaxed, and DFT didn't.", "The ground state's bands, in r²SCAN, touch or overlap only slightly, and that functional can close a real gap.", "Spin–orbit coupling takes the ground state's density of states at the Fermi level from 0.07 to 0.02 per eV per atom."]}, "run_times": {"this_property": ["r²SCAN single point, 2 runs (4 atoms): 7 s (5×5×5 k-mesh) and 14 s (500 k-points) on 4 vCPUs (Intel Xeon).", "r²SCAN relaxation, 2 runs (4 atoms, 2 steps): 7 s (128 k-points) and 9 s (500 k-points) on 4 vCPUs (Intel Xeon).", "Together these used 2.5 vCPU-minutes."]}}